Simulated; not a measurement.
{"formula": "NbRh6Zn5", "space_group": "Cmmm", "property": "electric field gradients and quadrupole couplings", "method": {"name": "r²SCAN", "program": "dft", "known_error": "In our tests on 74 crystals, 83 quadrupole couplings of various elements lay typically 10% from the measured ones, and within 25% four times in five, though small ones can be far off."}, "notes": ["The gradients are for atoms at rest. Vzz is the tensor's principal value of largest size. A coupling is the size of eQVzz/h, for the isotope's tabulated quadrupole moment Q (Stone, IAEA, INDC(NDS)-0833, 2021). A site's number counts its element's sites in the structure's order."], "caution": "Some of these results are doubtful; see the notes after them.", "structure": {"cell": {"a": 4.274, "b": 12.727, "c": 6.047}, "sites": [["Nb", "2a", 0, 0, 0], ["Rh", "4l", 0, 0.5, 0.2536], ["Rh", "8n", 0, 0.1667, 0.2514], ["Zn", "2d", 0, 0, 0.5], ["Zn", "4i", 0, 0.3323, 0], ["Zn", "4j", 0, 0.3336, 0.5]], "relaxed_in": "r²SCAN", "starting_structure": "a calculated one from the Alexandria database"}, "values": {"sites": {"Nb": {"Vzz_1e21_V_per_m2": 0.48, "asymmetry": 0.18, "Vzz_axis": "along b", "isotope": "93Nb", "quadrupole_coupling_size_MHz": 3.72, "highest_NQR_line_MHz": 0.619}, "Rh1": {"Vzz_1e21_V_per_m2": -3.96, "asymmetry": 0.54}, "Rh2": {"Vzz_1e21_V_per_m2": 4.91, "asymmetry": 0.01}, "Zn1": {"Vzz_1e21_V_per_m2": 1.45, "asymmetry": 0.03, "isotope": "67Zn", "quadrupole_coupling_size_MHz": 4.26, "highest_NQR_line_MHz": 1.28}, "Zn2": {"Vzz_1e21_V_per_m2": 0.39, "asymmetry": 0.73, "isotope": "67Zn", "quadrupole_coupling_size_MHz": 1.14, "highest_NQR_line_MHz": 0.316}, "Zn3": {"Vzz_1e21_V_per_m2": -0.57, "asymmetry": 0.7, "isotope": "67Zn", "quadrupole_coupling_size_MHz": 1.69, "highest_NQR_line_MHz": 0.47}}}, "ground_state": {"method": "r²SCAN", "program": "dft", "energy_above_hull_meV_per_atom": 0, "magnetic_order": "none"}, "notes_on_the_results": {"notes": ["At Nb, a coarser mesh of k-points changes the gradient by 22%.", "By Löwdin's projections, Nb's d orbitals hold 4.13 electrons, and dxy + dx²−y² − (dxz + dyz)/2 − dz² is −0.01, with z along the axis of Vzz. These counts move charge from anions to cations, so they compare only between sites with like neighbours, and to about 0.03 electron. A positive imbalance makes Vzz more positive, but uneven p orbitals, which aren't counted, often outweigh it.", "At Rh1, Rh2, Zn1, Zn2 and Zn3, a coarser mesh of k-points may change the gradient by up to a quarter, or by 0.04 × 10²¹ V/m² where it is small."]}, "run_times": {"this_property": ["r²SCAN single point with electric field gradients (12 atoms, 1,152 k-points): 21 s on 16 vCPUs (AMD EPYC).", "r²SCAN single point with electric field gradients (12 atoms, 540 k-points): 42 s on 4 vCPUs (AMD EPYC).", "r²SCAN single point (12 atoms, 540 k-points): 60 s on 4 vCPUs (AMD EPYC).", "Together these used 12 vCPU-minutes."]}}